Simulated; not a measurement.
{"formula": "SrMg4Pt", "space_group": "Pmma", "property": "electric field gradients and quadrupole couplings", "method": {"name": "r²SCAN", "program": "dft", "known_error": "These runs use's own PAW data, which differ from the ground state's."}, "notes": ["The gradients are for atoms at rest. Vzz is the tensor's principal value of largest size. A coupling is the size of eQVzz/h, for the isotope's tabulated quadrupole moment Q (Stone, IAEA, INDC(NDS)-0833, 2021). A site's number counts its element's sites in the structure's order.", "Spin–orbit coupling is left out, which can move the gradients at and beside Pt. In our tests it moved some heavy elements' by next to nothing, and Bi's in Bi₂Se₃ by over half.", "We haven't compared a gradient at Pt with measurement, so the known error doesn't cover it."], "caution": "Some of these results are doubtful; see the notes after them.", "values": {"sites": {"Sr": {"Vzz_1e21_V_per_m2": 3.85, "asymmetry": 0.85, "isotope": "87Sr", "quadrupole_coupling_size_MHz": 28.4, "highest_NQR_line_MHz": 4.44}, "Mg1": {"Vzz_1e21_V_per_m2": -3.3, "asymmetry": 0.11, "isotope": "25Mg", "quadrupole_coupling_size_MHz": 15.9, "highest_NQR_line_MHz": 4.76}, "Mg2": {"Vzz_1e21_V_per_m2": 1.04, "asymmetry": 0.34, "isotope": "25Mg", "quadrupole_coupling_size_MHz": 5.0, "highest_NQR_line_MHz": 1.47}, "Mg3": {"Vzz_1e21_V_per_m2": 1.26, "asymmetry": 0.18, "isotope": "25Mg", "quadrupole_coupling_size_MHz": 6.09, "highest_NQR_line_MHz": 1.81}, "Pt": {"Vzz_1e21_V_per_m2": -8.18, "asymmetry": 0.35, "Vzz_axis": "along a"}}}, "structure": {"cell": {"a": 8.841, "b": 4.289, "c": 7.839}, "sites": [["Sr", "2e", 0.25, 0, 0.4104], ["Mg", "2a", 0, 0, 0], ["Mg", "2f", 0.25, 0.5, 0.0393], ["Mg", "4j", 0.0708, 0.5, 0.7142], ["Pt", "2e", 0.25, 0, 0.8121]], "relaxed_in": "r²SCAN", "starting_structure": "a calculated one from the Alexandria database"}, "ground_state": {"method": "r²SCAN", "program": "dft", "energy_above_hull_meV_per_atom": 8, "magnetic_order": "none"}, "notes_on_the_results": {"notes": ["By Löwdin's projections in the DFT code, Pt's d orbitals hold 9.48 electrons, and dxy + dx²−y² − (dxz + dyz)/2 − dz² is −0.01, with z along the axis of Vzz. These counts move charge from anions to cations, so they compare only between sites with like neighbours, and to about 0.03 electron. A positive imbalance makes Vzz more positive, but uneven p orbitals, which aren't counted, often outweigh it.", "The gradient at Pt is what is left of large parts that cancel.", "At Sr, Mg1, Mg2 and Mg3, a coarser mesh of k-points may change the gradient by up to a quarter, or by 0.04 × 10²¹ V/m² where it is small.", "Where the asymmetry is near 1, Vzz's sign and axis say little."]}, "run_times": {"this_property": ["r²SCAN single point with electric field gradients (12 atoms, 660 k-points): 2.0 min on 4 vCPUs (Intel Xeon).", "r²SCAN single point with electric field gradients on a coarser k-mesh as a check (12 atoms, 320 k-points): 23 s on 4 vCPUs (Intel Xeon).", "r²SCAN single point (12 atoms, 320 k-points): 16 s on 16 vCPUs (AMD EPYC).", "Together these used 14 vCPU-minutes."]}}